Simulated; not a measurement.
{"formula": "BaZn3In2O7", "space_group": "P6_3mc", "property": "Bader charges", "method": {"name": "r²SCAN, with Bader's analysis of the density", "program": "our DFT code", "known_error": "In our tests on over 100 crystals, our DFT code's and VASP's mean charges of an element differed by 0.01 e in the median, and by about 0.3 e at most, in perchlorates, where our DFT code's match a calculation with all the electrons."}, "notes": ["Sites are numbered by element in the order of the structure's list, and are given only where an element's atoms differ by 0.05 e or more.", "A Bader charge is not an oxidation state: in a salt it's usually smaller, and in an alloy it also counts how the atoms share the space.", "Our own script averages the atoms' charges, and gives any maximum of the density on a bond between two like atoms of a non-metal or metalloid to those atoms.", "The remaining notes are on the crystal's structure and ground state.", "The gap of an oxide of Zn, Cd, In or tetravalent Sn in r²SCAN is often half the real one."], "values": {"mean_charges_e": {"Ba": 1.62, "Zn": 1.25, "In": 1.9, "O": -1.31}, "charges_of_unlike_sites_e": {"In1": 1.81, "In2": 2.0}, "mean_basin_volumes_Å3": {"Ba": 25.4, "Zn": 10.5, "In": 12.7, "O": 14.0}}, "structure": {"cell": {"a": 6.354, "c": 10.337}, "sites": [["Ba", "2b", "1/3", "2/3", 0], ["Zn", "6c", 0.1766, 0.8234, 0.3407], ["In", "2a", 0, 0, 0.0982], ["In", "2b", "1/3", "2/3", 0.6567], ["O", "2a", 0, 0, 0.2985], ["O", "6c", 0.1744, 0.8256, 0.5313], ["O", "6c", 0.4921, 0.5079, 0.7824]], "relaxed_in": "r²SCAN", "starting_structure": "a calculated one from the Open Quantum Materials Database"}, "ground_state": {"method": "r²SCAN", "program": "our DFT code", "energy_above_hull_meV_per_atom": 28, "magnetic_order": "none"}, "run_times": {"this_property": ["Our DFT code, r²SCAN single point with Bader charges (26 atoms, 144 k-points): 43 s on 4 vCPUs (AMD EPYC)."]}}